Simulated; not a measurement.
{"formula": "Li3CaMnN3", "space_group": "R-3", "property": "magnetocrystalline anisotropy and orbital moments", "method": {"name": "r²SCAN with spin–orbit coupling, in the projected form, by second variation", "program": "dft", "known_error": "Our tests hardly cover such a crystal, and so don't give its error. r²SCAN has no unique form for spins that can tilt. On 60 random magnets with small cells, in the DFT code but with older PAW data and coarser k-meshes, the spin–orbit part in its multicollinear form, which we trust less, differed from the projected form's by a median of 21%, and had the other sign for 6. In the projected form, second variation came within 10% of self-consistent runs for 56 of the 58 of those that had both."}, "notes": ["The anisotropy is for 0 K, and includes the dipolar energy. We haven't tested the orbital moments against measurements.", "The remaining notes are on the crystal's structure and ground state.", "r²SCAN can choose the wrong magnetic order, or give one to a crystal that really has none."], "caution": "Some of these results are doubtful; see the notes after them.", "structure": {"cell": {"a": 5.698, "c": 18.412}, "sites": [["Li", "18f", 0.0237, 0.3927, 0.3708], ["Ca", "6c", 0, 0, 0.1625], ["Mn", "6c", 0, 0, 0.4363], ["N", "18f", 0.0058, 0.3017, 0.5868]], "relaxed_in": "r²SCAN", "starting_structure": "a calculated one from the Materials Project"}, "values": {"anisotropy_constant_MJ_per_m3": 0.028, "anisotropy_energy_meV_per_magnetic_atom": 0.015, "easy_axis": "c", "direction_is_clear_of_the_known_error": false, "orbital_moments_μB": {"spins along c": {"Mn": -0.008}, "spins along a": {"Mn": -0.008}}}, "ground_state": {"method": "r²SCAN", "program": "dft", "energy_above_hull_meV_per_atom": 0, "magnetic_order": "antiferromagnetic"}, "notes_on_the_results": {"notes": ["In the calculated order, spins are opposed in all of the Mn–Mn pairs at 2.35 Å. The real crystal's pattern can be another.", "These values may be far off, even in sign, since it is an insulator whose Mn has 2 of one spin's d orbitals, and none of the other's, over 80% full.", "Spin–orbit coupling is added to the collinear state by second variation. In r²SCAN the spin moments within atomic spheres are Mn ±1.61 μB. Without spin–orbit coupling, and on a rough k-mesh, the gap is about 1.5 eV.", "The easy axis comes out as c. Spins at right angles to it, along a, cost 0.0150 meV per magnetic atom more, so K = 0.0279 MJ/m³, to within about 0.0070 from the k-points and their smearing. K is less than semilocal functionals usually miss by in an insulator, so which direction is easier isn't settled.", "In meV per magnetic atom, the energy along a less that along c is made of +0.045 from spin–orbit coupling in second variation and −0.030 from the dipolar fields between the atoms (without a sample's shape). Half the change in each element's spin–orbit energy is Li +0.000, Ca −0.004, Mn +0.046, N +0.003. That splits what two elements cause together equally between them, and would add up to the first part if second order were exact.", "Orbital moments are means over a site's atoms, projected on orthogonalised (Löwdin) atomic orbitals, in second variation, and positive where parallel to the atom's spin.", "The dipolar part is summed over the spin density of the run without spin–orbit coupling. It leaves out each atom's field on itself, taking an atom to be all the points that lie nearest to it. With touching spheres as the atoms, it would be −0.020 meV per magnetic atom, in place of −0.030.", "In its projected form, r²SCAN sees the spin density only along the direction that is being tested, so a tilt of the spins away from that direction has no exchange field.", "The finest k-mesh has 512 points, with a smearing of 0.05 eV. The directions are compared by their free energies at that smearing. The PAW data and the cutoff, of 561 eV, are the defaults of the DFT code.", "The remaining notes are on the crystal's structure and ground state.", "Without a U, the gap in r²SCAN of a compound with moments on an open d shell can be several times too narrow."]}, "run_times": {"this_property": ["r²SCAN single point (16 atoms, 4×4×4 k-mesh, spin-polarised): 14 s on 4 vCPUs (Intel Xeon).", "NumPy and SciPy, dipolar sum over the spin density: 8 s on 4 vCPUs (Intel Xeon).", "r²SCAN single point with force-theorem magnetic anisotropy, continued from the converged state (16 atoms, 4×4×4 k-mesh, 8×8×8 k-mesh for the non-self-consistent bands, spin-polarised): 2.1 min on 4 vCPUs (Intel Xeon).", "Together these used 10 vCPU-minutes."]}}